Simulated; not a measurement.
{"formula": "Ag2ZnAlF7", "space_group": "Imma", "property": "electronic permittivity and Born charges", "method": {"name": "HSE06 perturbation theory, with the ions held, on the structure from r²SCAN", "program": "dft", "known_error": "In our tests of HSE06 on 19 crystals without moments, the electronic permittivity was typically 2% from the measured one, and at worst 35% too low."}, "notes": ["The indices and the reflectance, at normal incidence, hold well below the gap and above the vibrations, and the polarisability is by Clausius and Mossotti's relation. A single permittivity is a mean over directions, and the single index and the reflectance follow from the mean electronic permittivity. The principal indices are listed lowest first, and the birefringence is their spread.", "Tensors have x along a and y in the plane of a and b, and a Born tensor is that of the atom at its site's listed position, with a row for each direction of the field. An element's sites are numbered in the structure's order.", "The structure's stability wasn't tested in HSE06.", "The remaining notes are on the crystal's structure and ground state.", "r²SCAN puts Cu's and Ag's filled d levels too high, so such a compound's gap is typically 1 to 2 eV too narrow, and can close."], "structure": {"cell": {"a": 7.204, "b": 10.119, "c": 7.611}, "sites": [["Ag", "4a", 0, 0, 0], ["Ag", "4c", 0.25, 0.25, 0.25], ["Zn", "4d", 0.25, 0.25, 0.75], ["Al", "4b", 0, 0, 0.5], ["F", "4e", 0, 0.25, 0.8639], ["F", "8h", 0, 0.0868, 0.2893], ["F", "16j", 0.1801, 0.1105, 0.5718]], "relaxed_in": "r²SCAN", "starting_structure": "a calculated one from the Materials Cloud three-dimensional crystals database, as copied in the data set Massive Atomic Diversity"}, "values": {"electronic_permittivity": 2.38, "refractive_index": 1.54, "principal_refractive_indices": [1.538, 1.541, 1.544], "birefringence": 0.006, "reflectance_below_the_gap": 0.045, "electronic_polarisability_Å3_per_formula_unit": 10.4, "electronic_permittivity_tensor": [[2.38, 0, 0], [0, 2.38, 0], [0, 0, 2.37]], "born_charges_e": [{"site": "Ag1", "mean": 1.37, "tensor": [[1.38, 0, 0], [0, 1.32, 0.06], [0, 0.02, 1.42]]}, {"site": "Ag2", "mean": 1.36, "tensor": [[1.46, 0, -0.14], [0, 1.42, 0], [-0.13, 0, 1.19]]}, {"site": "Zn", "mean": 2.32, "tensor": [[2.28, 0, -0.11], [0, 2.29, 0], [-0.04, 0, 2.4]]}, {"site": "Al", "mean": 3.03, "tensor": [[3.08, 0, 0], [0, 3.02, -0.2], [0, -0.17, 3.0]]}, {"site": "F1", "mean": -1.18, "tensor": [[-1.44, 0, 0], [0, -1.09, 0], [0, 0, -1.01]]}, {"site": "F2", "mean": -1.15, "tensor": [[-1.02, 0, 0], [0, -1.11, 0.13], [0, 0.13, -1.33]]}, {"site": "F3", "mean": -1.15, "tensor": [[-1.18, -0.21, -0.1], [-0.21, -1.18, -0.23], [-0.11, -0.23, -1.08]]}]}, "ground_state": {"method": "r²SCAN", "program": "dft", "energy_above_hull_meV_per_atom": 1, "magnetic_order": "none"}, "run_times": {"this_property": ["HSE06 single point (22 atoms, 16 k-points): 19 s on 16 vCPUs (AMD EPYC).", "HSE06 DFPT permittivity and Born charges with their ground state (22 atoms, 16 k-points): 6.1 min on 16 vCPUs (AMD EPYC).", "Together these used 1.7 vCPU-hours."]}}